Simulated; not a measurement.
{"material": "amorphous Si₆₄N₃₆ at 2.818 g/cm³", "family": "covalent amorphous films", "design": {"base": "Si", "second": "N", "second_percent": 36, "third": null, "third_percent": 0, "fourth": null, "fourth_percent": 0, "packing": 105}, "nominal_atomic_percent": {"N": 36.0, "Si": 64.0}, "method": "One cell of this glass, which learned potentials quenched from the melt and DFT then relaxed. One cell's values scatter about the glass's. Springs hindered gas molecules from forming while it was hot, and where there is Si they also hinder any O from bonding to C or H. The density is an input. So fast a quench leaves far more dangling bonds than a real film has, and the composition may really crystallise or unmix. VASP then calculated the cells in r²SCAN+rVV10 at one k-point, without spin. A learned potential proposes how the ions follow a strain or a field, and directions in which it slides are pinned. That can leave one cell's modulus a fifth too high. The moduli are Voigt's averages, an upper bound. Neighbours are counted within 0.4 Å of the sum of their covalent radii but not across four-membered rings, and their means are over the atoms other than hydrogen. The mean bond length averages each kind of bond's median, and leaves out bonds to hydrogen. The formation energy is from the elements' crystals and molecules, with no correction. The electrons' responses are plain r²SCAN's. The spectrum is of independent electrons on a finer mesh, with the empty bands raised by HSE06's shift. The index is at 633 nm, from ε∞ in a finite field, with that spectrum's dispersion.", "check_against_measurements": {"summary": "Against measurements on deposited films, at their measured densities, this method's mean error, and its root-mean-square error in a change, were: Young's modulus 15% high and 31% (9 cases, and 4 with no value); index 31% high and 76% (10 cases, and 7 with no value); dielectric constant κ 4% low and 23% (13 cases, and 1 with no value). Over amorphous materials of all sorts, they were 1% high and 2% for 50 bond lengths, and 1% high and 13% for 53 coordination numbers. The index did no better than predicting no change. No formation energy or thermal conductivity was compared.", "properties": {"Young's modulus": {"bar": "missed, with an error in a change of 31%, against a bar of 22% and 143% for predicting no change", "least_change_taken_as_resolved": "37%"}, "dielectric constant κ": {"bar": "missed, with an error in a change of 23%, against a bar of 15% and 40% for predicting no change", "least_change_taken_as_resolved": "27%"}, "mean bond length": {"bar": "missed, with an error in a change of 2.7% among films, against a bar of 2% and 22% for predicting no change", "least_change_taken_as_resolved": "4%"}, "mean coordination number": {"bar": "missed, with an error in a change of 13% (15% among films), against a bar of 10% and 69% for predicting no change", "least_change_taken_as_resolved": "17%"}}, "failed": {"refractive index": "an error in a change of 76%, against a bar of 3.5% and 18% for predicting no change"}}, "atoms_in_the_cell": {"N": 36, "Si": 64}, "density_g_per_cm3": 2.818, "youngs_modulus_gpa": 172.117, "mean_coordination": 3.7, "mean_bond_length_angstrom": 1.987, "formation_energy_ev_per_atom": -0.521, "pressure_gpa": 5.618, "bulk_modulus_gpa": 130.168, "shear_modulus_gpa": 67.253, "hse06_gap_between_levels_at_gamma_ev": 0.704, "failures": ["It gave no response to a field. The electrons didn't reach self-consistency."], "structure_from_the_learned_potential": {"cubic_cell_side_angstrom": 11.069, "positions_angstrom": {"N": [[4.473, 8.461, 4.936], [9.855, 0.91, 6.487], [3.383, 7.561, 7.279], [9.901, 7.427, 5.055], [0.442, 7.307, 7.466], [1.475, 1.044, 5.868], [3.404, 2.907, 6.541], [3.171, 1.748, 3.868], [7.136, 7.684, 4.898], [8.526, 3.135, 7.467], [2.761, 5.17, 2.921], [7.675, 1.865, 4.983], [10.155, 5.04, 8.675], [0.264, 9.743, 5.659], [3.464, 7.942, 2.458], [9.265, 6.699, 1.853], [0.325, 2.978, 7.422], [5.707, 9.284, 7.224], [1.298, 3.545, 4.801], [9.315, 10.705, 4.049], [3.027, 10.133, 6.785], [1.144, 6.868, 1.263], [9.988, 2.468, 9.825], [8.984, 9.562, 1.578], [8.401, 5.268, 4.125], [1.815, 7.62, 4.996], [2.501, 10.102, 4.069], [2.03, 7.69, 9.691], [2.117, 5.249, 6.748], [10.496, 5.11, 6.082], [6.562, 10.402, 4.793], [8.563, 9.506, 6.457], [7.197, 0.619, 7.293], [8.583, 6.808, 7.222], [0.054, 5.62, 3.413], [0.016, 8.559, 3.045]], "Si": [[4.185, 8.875, 6.55], [10.017, 3.419, 0.227], [3.658, 7.453, 8.984], [8.234, 5.372, 2.394], [4.963, 0.606, 1.771], [2.409, 2.325, 5.247], [6.74, 5.435, 9.739], [9.648, 7.8, 10.059], [9.996, 3.39, 8.361], [6.317, 7.657, 0.318], [3.586, 0.188, 8.003], [4.488, 5.295, 9.112], [6.37, 10.072, 10.414], [2.814, 0.307, 2.957], [1.973, 1.378, 9.265], [8.045, 3.265, 1.384], [8.345, 1.71, 6.552], [9.419, 0.783, 9.85], [4.794, 1.905, 7.035], [6.954, 10.215, 6.487], [4.001, 10.607, 10.198], [0.243, 8.309, 4.734], [5.886, 8.504, 8.81], [5.79, 2.53, 9.191], [0.582, 8.326, 8.876], [6.87, 6.024, 4.487], [9.939, 5.749, 4.639], [10.903, 6.967, 2.328], [4.682, 2.368, 3.238], [7.838, 7.245, 8.733], [8.506, 7.901, 5.897], [5.835, 4.723, 6.031], [1.422, 6.386, 10.691], [3.335, 5.041, 11.033], [1.679, 10.681, 10.815], [6.114, 3.815, 0.24], [7.734, 0.401, 4.004], [3.683, 4.554, 6.994], [4.347, 1.779, 10.95], [8.312, 10.776, 0.533], [4.246, 4.418, 2.146], [10.355, 5.554, 10.298], [0.731, 2.789, 1.57], [5.2, 8.263, 2.171], [2.353, 2.95, 10.979], [6.017, 8.84, 4.258], [5.959, 5.985, 2.336], [7.238, 1.136, 1.935], [1.833, 10.491, 5.608], [10.18, 6.164, 7.384], [0.814, 4.198, 6.293], [7.093, 4.055, 7.877], [10.198, 10.016, 2.692], [1.942, 6.939, 6.607], [9.795, 10.475, 5.689], [0.211, 10.677, 8.947], [6.055, 2.562, 5.128], [7.212, 0.699, 9.031], [0.787, 0.455, 1.758], [0.339, 1.312, 7.1], [1.27, 4.376, 3.301], [3.028, 8.462, 4.037], [8.55, 8.011, 0.971], [2.722, 6.516, 1.842]]}}, "structure_relaxed_by_dft": {"cubic_cell_side_angstrom": 11.069, "positions_angstrom": {"N": [[4.479, 8.468, 4.936], [9.832, 0.916, 6.459], [3.362, 7.612, 7.285], [9.918, 7.423, 5.053], [0.452, 7.291, 7.462], [1.451, 1.042, 5.814], [3.405, 2.888, 6.536], [3.203, 1.711, 3.844], [7.14, 7.672, 4.925], [8.5, 3.109, 7.502], [2.773, 5.107, 2.867], [7.649, 1.83, 5.013], [10.149, 5.035, 8.665], [0.276, 9.735, 5.639], [3.483, 7.915, 2.437], [9.244, 6.738, 1.879], [0.319, 2.957, 7.414], [5.706, 9.304, 7.245], [1.32, 3.538, 4.797], [9.337, 10.705, 4.049], [3.049, 10.189, 6.721], [1.144, 6.83, 1.244], [9.991, 2.454, 9.812], [9.006, 9.594, 1.584], [8.416, 5.27, 4.151], [1.827, 7.61, 4.981], [2.506, 10.086, 4.023], [2.026, 7.684, 9.672], [2.135, 5.248, 6.736], [10.516, 5.105, 6.083], [6.58, 10.381, 4.771], [8.569, 9.517, 6.449], [7.168, 0.605, 7.344], [8.587, 6.825, 7.22], [0.065, 5.616, 3.404], [0.032, 8.557, 3.032]], "Si": [[4.19, 8.902, 6.544], [10.033, 3.409, 0.219], [3.665, 7.498, 8.986], [8.225, 5.405, 2.419], [5.095, 0.647, 1.673], [2.42, 2.302, 5.217], [6.736, 5.535, 9.685], [9.669, 7.786, 10.054], [9.996, 3.384, 8.351], [6.361, 7.846, 0.235], [3.495, 0.203, 8.014], [4.477, 5.316, 9.097], [6.191, 10.219, 10.671], [2.879, 0.274, 2.897], [1.938, 1.382, 9.341], [8.074, 3.329, 1.384], [8.326, 1.69, 6.578], [9.411, 0.768, 9.822], [4.804, 1.895, 7.068], [6.953, 10.215, 6.484], [3.735, 10.447, 10.155], [0.26, 8.299, 4.715], [5.904, 8.633, 8.886], [5.725, 2.526, 9.363], [0.57, 8.347, 8.849], [6.881, 5.993, 4.593], [9.959, 5.746, 4.642], [10.909, 6.966, 2.317], [4.701, 2.364, 3.206], [7.842, 7.305, 8.733], [8.526, 7.91, 5.896], [5.855, 4.645, 6.071], [1.452, 6.357, 10.668], [3.355, 5.033, 11.022], [1.443, 10.626, 10.766], [6.166, 3.969, 0.247], [7.754, 0.391, 3.99], [3.687, 4.539, 6.99], [4.163, 1.585, 10.867], [8.377, 10.815, 0.522], [4.302, 4.402, 2.116], [10.394, 5.551, 10.285], [0.714, 2.769, 1.608], [5.24, 8.114, 2.177], [2.319, 2.965, 11.024], [6.023, 8.813, 4.245], [5.958, 5.945, 2.481], [7.349, 1.213, 1.927], [1.836, 10.5, 5.555], [10.181, 6.166, 7.377], [0.831, 4.184, 6.294], [7.082, 4.031, 7.943], [10.229, 10.03, 2.696], [1.946, 6.94, 6.601], [9.806, 10.472, 5.682], [0.132, 10.665, 8.82], [6.034, 2.522, 5.121], [7.179, 0.69, 9.097], [0.797, 0.446, 1.764], [0.33, 1.282, 7.075], [1.272, 4.358, 3.292], [3.04, 8.449, 4.02], [8.583, 8.051, 0.955], [2.731, 6.489, 1.83]]}}, "run_times": ["melt and quenches on learned NEPs in LAMMPS, and an anneal on PET-MAD-S 1.6, 6 runs (100 atoms): 5,104 to 5,526 s each on 4 vCPUs (AMD EPYC).", "r²SCAN+rVV10 relaxation in VASP, 6 runs (100 atoms): 279 to 1,098 s each on 16 vCPUs (AMD EPYC, Intel Xeon).", "r²SCAN response to a field in VASP, 3 runs (100 atoms): 1,271 to 2,098 s each on 16 vCPUs (AMD EPYC, Intel Xeon).", "r²SCAN+rVV10 force constants in VASP, 3 runs (100 atoms): 350 to 580 s each on 16 vCPUs (AMD EPYC).", "r²SCAN+rVV10 elastic constants in VASP, 6 runs (100 atoms): 695 to 1,560 s each on 16 vCPUs (AMD EPYC, Intel Xeon).", "HSE06 levels in VASP, 4 runs (100 atoms): 87 to 121 s each on 16 vCPUs (AMD EPYC, Intel Xeon).", "r²SCAN optical spectrum in VASP, 4 runs (100 atoms): 350 to 934 s each on 16 vCPUs (AMD EPYC).", "r²SCAN response to a field in VASP, with no result: 2,939 s on 16 vCPUs (Intel Xeon)."]}